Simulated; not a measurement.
{"material": "amorphous Si₉₅Ti₅ oxide", "nominal_atomic_percent": {"O": 66.67, "Si": 31.67, "Ti": 1.67}, "how_its_cells_were_made": "The learned potential PET-MAD-S 1.6 cooled 6 melts of about 99 atoms (starting temperature 4300 to 4500 K) at 95 to 99 K/ps, with its pressure corrected to DFT's, to 45% of their starting temperature, and then to 300 K in a few ps. VASP, in r²SCAN+rVV10 without spin, then relaxed each glass's atoms and volume at 0 K. Springs kept the hot anions from pairing. So fast a quench leaves more disorder than a real glass has, and the composition may really crystallise or unmix.", "cell": "Number 4 of 6. One cell's values scatter about the glass's.", "atoms_in_the_cell": {"O": 66, "Si": 31, "Ti": 2}, "structure": {"method": "A learned potential's quench, last relaxed in r²SCAN+rVV10 by our DFT code.", "cubic_cell_side_angstrom": 11.233, "positions_angstrom": {"O": [[5.91, 0.57, 3.63], [9.72, 5.19, 10.33], [9.36, 7.04, 3.23], [3.78, 10.87, 4.41], [2.26, 2.51, 1.12], [5.92, 9.62, 5.25], [0.38, 5.82, 3.96], [1.01, 11.03, 8.13], [8.22, 4.95, 8.16], [3.92, 5.57, 10.87], [10.02, 10.0, 2.15], [8.1, 0.37, 2.51], [0.47, 3.81, 5.8], [10.07, 3.71, 3.65], [0.75, 9.67, 10.42], [8.77, 4.31, 5.7], [3.45, 0.51, 8.23], [6.02, 4.93, 1.22], [0.4, 7.76, 2.2], [5.36, 10.09, 9.16], [7.73, 5.04, 3.37], [1.39, 2.3, 7.86], [3.4, 2.14, 3.57], [8.36, 2.38, 7.49], [10.58, 5.44, 1.52], [10.46, 6.47, 8.19], [2.2, 8.16, 4.0], [5.51, 2.38, 8.27], [2.62, 6.02, 5.82], [5.29, 9.32, 2.75], [8.33, 9.6, 4.36], [4.81, 1.14, 10.4], [7.65, 8.84, 9.35], [10.29, 0.22, 4.01], [9.99, 8.95, 7.93], [8.16, 10.78, 7.58], [7.72, 8.39, 6.75], [1.38, 3.59, 3.3], [6.39, 3.88, 6.44], [7.72, 2.5, 4.03], [1.3, 10.29, 2.91], [10.07, 0.25, 9.51], [6.38, 3.35, 10.54], [7.35, 1.1, 9.78], [0.14, 1.11, 1.73], [10.54, 3.83, 8.22], [8.5, 3.84, 0.92], [2.45, 8.79, 1.2], [4.6, 7.04, 1.65], [1.62, 4.87, 7.92], [10.73, 7.41, 5.72], [11.02, 3.19, 0.24], [2.73, 7.81, 10.04], [7.08, 7.28, 4.59], [3.81, 3.93, 6.87], [5.38, 7.47, 9.7], [7.12, 7.41, 2.03], [2.25, 0.98, 5.88], [3.19, 10.37, 10.54], [1.28, 8.01, 7.17], [6.05, 9.04, 0.32], [6.49, 2.36, 1.73], [3.81, 6.18, 8.25], [1.08, 1.07, 10.5], [4.75, 1.8, 5.8], [3.61, 4.5, 2.12]], "Si": [[0.26, 4.19, 4.25], [11.17, 11.07, 2.67], [3.54, 1.18, 4.89], [9.04, 10.59, 3.33], [7.8, 6.66, 3.29], [7.04, 1.48, 2.97], [3.93, 6.76, 9.74], [7.91, 3.86, 6.99], [6.0, 2.01, 9.75], [5.75, 8.2, 1.68], [9.73, 5.15, 8.73], [4.18, 11.14, 9.55], [5.1, 2.98, 6.84], [0.82, 1.99, 0.57], [5.24, 10.37, 3.98], [2.73, 3.19, 2.52], [2.05, 0.87, 7.49], [0.69, 3.67, 7.41], [4.5, 5.48, 1.16], [1.64, 8.73, 2.6], [3.01, 5.29, 7.21], [6.13, 8.88, 9.94], [9.96, 4.39, 0.47], [8.54, 3.88, 4.17], [10.77, 6.52, 2.69], [6.89, 3.64, 0.82], [7.27, 8.74, 5.25], [0.4, 11.08, 9.64], [10.89, 7.75, 7.31], [2.24, 9.12, 10.86], [8.39, 9.23, 7.96]], "Ti": [[1.38, 7.3, 5.42], [8.65, 0.95, 8.57]]}}, "density": {"method": "The volume that VASP's r²SCAN+rVV10 gave after the learned potential's quench.", "known_error": "It was 4% from the measured density (root mean square) in 45 oxide glasses and dense films.", "g_per_cm3": 2.37}, "thermal_conductivity": {"method": "Calculated by the harmonic theory of Allen and Feldman, in r²SCAN+rVV10 without spin, by our plane-wave PAW DFT code. That relaxed the cell's atoms again at its volume, to 0.003 eV/Å, and found its force constants by perturbation theory, at 500 eV and Γ. They were interpolated to 4×4×4 wavevectors, with the long-ranged forces of the Born charges. A mode's diffusivity sums its couplings to the others by the heat flux, and we gave that sum's delta function a Gaussian's standard deviation of 1.5 meV, which is four spacings of the lower half of the modes. The modes have Bose–Einstein statistics, and the structure is frozen at every temperature. Anharmonicity, the long free paths of sound waves, any electrons' heat and a film's interfaces are left out.", "known_error": "It usually reads low, and it failed its check on films. For about 55 bulk oxide glasses at room temperature, it gave a median 0.8 of the measured value, and 0.65 to 1.1 for eight in ten. About a quarter of those were measured as diffusivities, which we multiplied by our own heat capacities. For 19 oxide and nitride films the median was 0.8 too, but that range was 0.5 to 1.6, and it predicted the changes between one laboratory's films no better than assuming none. In–Zn and In–Ga–Zn oxides read 0.45 to 0.75, and no oxide of Hf or Zr could be checked. Other temperatures are nearly unchecked, and the cold values can be much lower still, as Si₃N₄'s was at 100 K.", "at_300_k_w_per_m_k": 0.994, "along_x_y_and_z_at_300_k_w_per_m_k": [0.958, 1.06, 0.965], "by_temperature_w_per_m_k": {"100 K": 0.484, "150 K": 0.682, "200 K": 0.819, "250 K": 0.919, "300 K": 0.994, "400 K": 1.1, "500 K": 1.16, "600 K": 1.2}}, "dielectric_response": {"method": "Perturbation theory in r²SCAN+rVV10 by our DFT code, on a shifted 2×2×2 mesh, with the ions' part from the harmonic modes at Γ. One soft mode can dominate that part in a cell.", "known_error": "These weren't themselves checked against measurements. In 356 oxide cells both constants were a median 2% above those of a method in VASP, whose static constant erred by about 25% against measured oxides. That one was 1.6 to 1.8 times too high for five of nine films with much La or Zr, and only 0.4 to 0.6 of the four highest measured constants, those of Nb₂O₅, SrTa₂O₆, LaLuO₃ and a bismuth borate.", "electronic_dielectric_constant": 2.3, "static_dielectric_constant": 4.22, "mean_born_charges_e": {"O": -1.66, "Si": 3.3, "Ti": 3.52}}, "run_times": ["r²SCAN+rVV10 relaxation, perturbation theory with a field and Allen–Feldman sums in our DFT code (99 atoms): 461 s on 16 vCPUs (AMD EPYC)."]}